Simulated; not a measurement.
{"formula": "ScNiZnIn", "space_group": "F-43m", "property": "plasma frequency and Fermi velocity", "method": {"name": "r²SCAN", "program": "The DFT code and BoltzTraP2 26.3.1", "known_error": "In our tests on 28 metals, its plasma frequencies missed the measured ones by 13% in the median and were mostly too high, most of all in the magnets Fe and FeSn, at 1.7 and 2.6 times the measured."}, "notes": ["BoltzTraP2 interpolated the bands from 120 irreducible k-points. The sums over the Fermi surface are at 300 K, without spin–orbit coupling. The plasma frequency is Drude's, unscreened. All electrons are taken to have one mean free path λ, which isn't calculated. Correlations that make electrons heavier are left out."], "structure": {"cell": {"a": 6.376}, "sites": [["Sc", "4a", 0, 0, 0], ["Ni", "4c", 0.25, 0.25, 0.25], ["Zn", "4d", 0.75, 0.75, 0.75], ["In", "4b", 0.5, 0.5, 0.5]], "relaxed_in": "r²SCAN", "starting_structure": "a calculated one from the Open Quantum Materials Database"}, "values": {"plasma_frequency_eV": 4.31, "rms_fermi_velocity_1e5_m_per_s": 5.16, "resistivity_times_mean_free_path_1e-16_ohm_m2": 14.1}, "ground_state": {"method": "r²SCAN", "program": "dft", "energy_above_hull_meV_per_atom": 72, "magnetic_order": "none"}, "notes_on_the_results": {"notes": ["On their own k-mesh, these sums have 0.43 states per eV and atom at the Fermi level."]}, "run_times": {"this_property": ["r²SCAN single point with band energies, 3 runs (4 atoms, 9×9×9 k-mesh): from 9 s (bands at 47 k-points) to 17 s (bands at 320 k-points) on 4 vCPUs (AMD EPYC), summing to 37 s.", "BoltzTraP2, band interpolation and Boltzmann transport, 2 runs (4 atoms, 4 bands): 10 s (47 irreducible k-points) and 10 s (120 irreducible k-points) on 4 vCPUs (AMD EPYC).", "Together these used 3.8 vCPU-minutes."]}}